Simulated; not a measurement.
{"formula": "Mn2CoGe", "space_group": "Imm2", "property": "phonon spectrum", "method": {"name": "harmonic phonons by finite displacements in r²SCAN", "program": "The DFT code for the forces and phonopy 4.13 for the interpolation, with our own scripts for the force constants and sums", "known_error": "In our tests on crystals that r²SCAN makes magnetic metals, the highest optical frequency at Γ, without any longitudinal shift, was typically 4% from the measured one and at worst 19% (12 crystals), but it gave a stable ferromagnet (hcp Co) a large imaginary mode in two programs."}, "notes": ["The force constants are from frozen waves at 18 distinct wavevectors, on a superlattice that is at least 13 Å across.", "The electrons are smeared by 0.15 eV, which weakens any anomaly that comes from the Fermi surface.", "The sums over the modes are given whether or not the crystal survives to each temperature, and leave out anharmonicity, thermal expansion, the electrons' part and the spins' part.", "The k-points can move a metal's low modes far: in our tests a denser mesh raised one by half in one metal, and made a large imaginary one real in another.", "An instability that the Fermi surface causes between the calculated wavevectors could be missed, as could a weak one to a uniform strain.", "The Debye temperature is that of a Debye spectrum with the same mean frequency, and can lie far from the usual one, which rests on the sound waves.", "The dispersion's lines are in the reciprocal axes of the conventional cell, and run from Γ up to the wave that doubles the primitive cell. A point with * is interpolated, which is least sure for the lowest branches, and can make a real mode imaginary.", "Wavevectors q are in the reciprocal axes of the conventional cell.", "The remaining notes are on the crystal's structure and ground state.", "r²SCAN puts the magnetic metals Cr, Fe and Co too low in energy beside many of their compounds, so one that has been made can seem unstable, most of all where that element is among its competing phases.", "r²SCAN can give a metal moments that are too large, or that the real one lacks, and can choose the wrong order.", "r²SCAN's large moments on Mn made several metals' volumes over 5% too large in our tests."], "caution": "The crystal's structure or ground state is in some doubt; see the notes after the results.", "values": {"has_imaginary_modes": false, "highest_frequency_cm-1": 285, "optical_frequencies_at_gamma_cm-1": [143, 166, 169, 203, 213, 234, 244, 258, 272], "frequencies_at_zone_boundary_cm-1": {"q = (1/2, 1/2, 0)": [78, 82, 112, 139, 165, 168, 184, 189, 230, 256, 258, 285], "q = (0, 0, 1)": [91, 108, 120, 126, 127, 180, 187, 193, 216, 225, 250, 270], "q = (1/2, 0, 1/2)": [107, 134, 151, 157, 158, 175, 194, 199, 223, 228, 232, 243], "q = (0, 1/2, 1/2)": [113, 120, 148, 153, 155, 190, 192, 198, 207, 217, 221, 255]}, "dispersion_cm-1": {"(ζ, 0, 0)": {"ζ = 0": [0, 0, 0, 143, 166, 169, 203, 213, 234, 244, 258, 272], "ζ = 1/4*": [75, 89, 101, 142, 163, 169, 185, 223, 231, 238, 241, 260], "ζ = 1/2": [98, 134, 151, 156, 168, 177, 192, 199, 213, 222, 233, 248], "ζ = 3/4*": [96, 113, 120, 143, 149, 185, 194, 209, 213, 223, 248, 254], "ζ = 1": [91, 108, 120, 126, 127, 180, 187, 193, 216, 225, 250, 270]}, "(0, ζ, 0)": {"ζ = 0": [0, 0, 0, 143, 166, 169, 203, 213, 234, 244, 258, 272], "ζ = 1/4*": [53, 76, 101, 152, 172, 177, 196, 207, 222, 238, 244, 265], "ζ = 1/2": [89, 139, 148, 159, 173, 173, 180, 191, 217, 220, 230, 248], "ζ = 3/4*": [113, 122, 131, 137, 144, 178, 184, 195, 223, 227, 242, 253], "ζ = 1": [91, 108, 120, 126, 127, 180, 187, 193, 216, 225, 250, 270]}, "(0, 0, ζ)": {"ζ = 0": [0, 0, 0, 143, 166, 169, 203, 213, 234, 244, 258, 272], "ζ = 1/4*": [26, 33, 52, 141, 162, 165, 207, 208, 239, 239, 262, 267], "ζ = 1/2": [53, 64, 101, 133, 148, 159, 198, 210, 232, 245, 253, 267], "ζ = 3/4*": [76, 94, 120, 129, 146, 152, 190, 206, 227, 231, 249, 269], "ζ = 1": [91, 108, 120, 126, 127, 180, 187, 193, 216, 225, 250, 270]}}, "density_of_states": {"bin_width_cm-1": 20, "percent_of_modes": [0, 0, 1, 3, 5, 6, 10, 12, 12, 11, 10, 10, 13, 5, 0]}, "mean_frequency_cm-1": 179, "mean_frequency_by_element_cm-1": {"Mn": 192, "Co": 170, "Ge": 162}, "debye_temperature_of_the_mean_frequency_K": 343, "widest_gap_cm-1": 0, "zero_point_energy_meV_per_atom": 33.3, "vibrational_free_energy_meV_per_atom": {"50 K": 33, "100 K": 30, "200 K": 14, "298 K": -13, "600 K": -139, "1000 K": -366}, "vibrational_entropy_J_per_K_mol_atoms": {"50 K": 2.1, "100 K": 9.1, "200 K": 22.0, "298 K": 31.0, "600 K": 47.8, "1000 K": 60.4}, "isochoric_heat_capacity_J_per_K_mol_atoms": {"50 K": 5.4, "100 K": 14.8, "200 K": 21.6, "298 K": 23.3, "600 K": 24.5, "1000 K": 24.8}, "isochoric_specific_heat_at_298_K_J_per_g_K": 0.386, "mean_on_site_force_constant_N_per_m": {"Mn": 129, "Co": 109, "Ge": 125}, "rms_displacement_along_one_axis_at_298_K_Å": {"Mn": 0.081, "Co": 0.084, "Ge": 0.082}, "rms_displacement_along_one_axis_at_0_K_Å": {"Mn": 0.043, "Co": 0.044, "Ge": 0.041}, "rms_displacement_by_axis_at_298_K_Å": {"Mn": {"a": 0.089, "b": 0.076, "c": 0.077}, "Co": {"a": 0.092, "b": 0.076, "c": 0.082}, "Ge": {"a": 0.075, "b": 0.083, "c": 0.087}}}, "structure": {"cell": {"a": 3.331, "b": 3.972, "c": 7.922}, "sites": [["Mn", "2a", 0, 0, 0], ["Mn", "2b", 0, 0.5, 0.2505], ["Co", "2a", 0, 0, 0.5023], ["Ge", "2b", 0, 0.5, 0.7566]], "relaxed_in": "r²SCAN", "starting_structure": "a calculated one from the Materials Project"}, "ground_state": {"method": "r²SCAN", "program": "dft", "energy_above_hull_meV_per_atom": 92, "magnetic_order": "antiferromagnetic"}, "notes_on_the_results": {"notes": ["The zone's boundary is listed only where a wave doubles the cell. The softest mode there has 52% of its kinetic energy on Ge and 44% on Mn.", "The spectrum has no gap wider than 6 cm⁻¹.", "The forces are those of its calculated antiferromagnetic order at 0 K.", "The remaining notes are on the crystal's structure and ground state.", "The crystal's relaxation began in space group F-43m with 4 atoms in the primitive cell, and didn't keep that symmetry.", "Against the structure on which the magnetic orders were first compared, the lowest one's relaxation strains the crystal by up to 28.0%."]}, "run_times": {"this_property": ["r²SCAN single point, 50 runs (spin-polarised): from 34 s (8 atoms, 1,536 k-points) to 5.9 min (16 atoms, 768 k-points) on 16 vCPUs, summing to 2.1 h.", "r²SCAN single point, 80 runs (32 atoms, 384 k-points, spin-polarised): 2.6 to 12 min each on 32 vCPUs, summing to 6.1 h.", "phonopy, phonon spectrum and thermal properties from given force constants (4 atoms): 2 s on 4 vCPUs (Intel Xeon).", "phonopy, phonon density of states from given force constants (4 atoms): 1 s on 4 vCPUs (Intel Xeon).", "phonopy, phonon dispersion from given force constants (4 atoms): 1 s on 4 vCPUs (Intel Xeon).", "Together these used 230 vCPU-hours."]}}